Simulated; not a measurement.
{"formula": "Rh2Ti4S9", "space_group": "P-3c1", "property": "plasma frequency and Fermi velocity", "method": {"name": "r²SCAN", "program": "The DFT code and BoltzTraP2 26.3.1", "known_error": "In our tests on 28 metals, its plasma frequencies missed the measured ones by 13% in the median and were mostly too high, most of all in the magnets Fe and FeSn, at 1.7 and 2.6 times the measured."}, "notes": ["BoltzTraP2 interpolated the bands from 2286 irreducible k-points. The sums over the Fermi surface are at 300 K, without spin–orbit coupling. The plasma frequency is Drude's, unscreened. All electrons are taken to have one mean free path λ, which isn't calculated. Correlations that make electrons heavier are left out."], "values": {"plasma_frequency_eV": 1.27, "rms_fermi_velocity_1e5_m_per_s": 1.66, "resistivity_times_mean_free_path_1e-16_ohm_m2": 54.2, "lowest_plasma_frequency_eV": 0.85, "highest_plasma_frequency_eV": 1.85, "resistivity_times_mean_free_path_along_best_axis_1e-16_ohm_m2": 27.3, "resistivity_times_mean_free_path_along_worst_axis_1e-16_ohm_m2": 106}, "structure": {"cell": {"a": 5.96, "c": 16.875}, "sites": [["Rh", "4c", 0, 0, 0.1584], ["Ti", "4d", "1/3", "2/3", 0.0027], ["Ti", "4d", "1/3", "2/3", 0.3264], ["S", "6f", 0.3174, 0, 0.25], ["S", "12g", 0.0019, 0.3442, 0.9147]], "relaxed_in": "r²SCAN", "starting_structure": "a calculated one from the Alexandria database"}, "ground_state": {"method": "r²SCAN", "program": "dft", "energy_above_hull_meV_per_atom": 81, "magnetic_order": "none"}, "notes_on_the_results": {"notes": ["The plasma frequency is 0.85 eV in the ab plane and 1.85 along c, with a root mean square of 1.27. On their own k-mesh, these sums have 0.39 states per eV and atom at the Fermi level.", "The resistivity times λ is 106 × 10⁻¹⁶ Ω m² in the ab plane and 27.3 along c, with a harmonic mean of 54.2.", "The remaining notes are on the crystal's structure and ground state.", "The crystal's relaxation began in space group C2/c with 30 atoms in the primitive cell, and ended within 0.03 Å of the higher symmetry of space group P-3c1."]}, "run_times": {"this_property": ["r²SCAN single point with band energies, 12 runs (30 atoms, 98 k-points): from 46 s (bands at 50 k-points) to 3.0 min (bands at 320 k-points) on 16 vCPUs (Intel Xeon), summing to 24 min.", "BoltzTraP2, band interpolation and Boltzmann transport, 5 runs (30 atoms, 13 bands): from 4 s (50 irreducible k-points) to 33 s (2,286 irreducible k-points) on 4 vCPUs (AMD EPYC), summing to 56 s.", "Together these used 6.4 vCPU-hours."]}}